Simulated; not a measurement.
{"formula": "Ba6MgPd", "space_group": "Amm2", "property": "magnetic ground state among collinear orders", "method": {"name": "r²SCAN", "program": "dft", "known_error": "On metals with no moment on V to Ni or in an f shell in our tests, it told rightly whether a magnet has a net moment or is an antiferromagnet in 4 of 7, gave moments to 7 of 18 that have no magnetic order, and made weak magnets' moments several times too large. Its competing phases and elements may have used any of our builds. Put on one zero, their energies agreed within 0.13 meV per atom in nine of ten, but about one magnetic run in fifty ended in another state."}, "notes": ["The moments are spins alone, and a site's is that within a sphere whose radius is about 0.4 of its atom's shortest bond.", "A label such as Ba1 counts that element's sites, in the structure's order.", "r²SCAN can give a metal moments that are too large, or that the real one lacks, and can choose the wrong order."], "caution": "Some of these results are doubtful; see the notes after them.", "values": {"magnetic_order": "ferromagnetic", "kind_of_order_is_decided_in_this_method": true, "net_moment_μB_per_formula_unit": 0.21, "magnetisation_T": 0.006, "site_moments_μB": {"Ba1": 0.14, "Ba2": 0.13, "Ba3": -0.03, "Ba4": -0.03}, "spin_polarisation_at_fermi_level_percent": -19, "list_of_orders": [{"order": "parallel spins", "energy_meV_per_magnetic_atom": 0}, {"order": "spins opposed in half of the Ba1–Ba1 pairs at 9.58 Å", "energy_meV_per_magnetic_atom": 30}, {"order": "no moments", "energy_meV_per_magnetic_atom": 108}]}, "structure": {"cell": {"a": 4.637, "b": 12.385, "c": 14.62}, "sites": [["Ba", "2a", 0, 0, 0], ["Ba", "2b", 0.5, 0, 0.247], ["Ba", "4d", 0, 0.1621, 0.6972], ["Ba", "4e", 0.5, 0.2222, 0.4586], ["Mg", "2a", 0, 0, 0.4757], ["Pd", "2b", 0.5, 0, 0.5693]], "relaxed_in": "r²SCAN", "starting_structure": "a calculated one from the Alexandria database"}, "ground_state": {"method": "r²SCAN", "program": "dft", "energy_above_hull_meV_per_atom": 51}, "notes_on_the_results": {"notes": ["By their coarse meshes of k-points, the list's energies can be several meV off.", "The polarisation is averaged over about 0.1 eV, and is negative since it favours the minority spin.", "The crystal's relaxation moved far from the starting structure.", "This is the lowest state found from nine collinear starts. The list's distances and energies, per magnetic atom, are from rougher runs with fewer k-points, on the structure relaxed from parallel spins. With the two compared states relaxed and with the full k-points, the best other state lies 27 meV per magnetic atom higher. The atoms that count as magnetic here are 1/3 of the Ba."]}}